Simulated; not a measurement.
{"material": "Pm-3m PdCu₃(111) on P6₃/mmc Cr₂AlC(0001)", "family": "joints between two conductors", "design": {"substrate": "Cr2AlC", "film": "PdCu3", "fit": 1}, "method": "One abrupt interface between two stoichiometric slabs in vacuum, at 0 K, with the film strained to the substrate. Indices are on the axes of each space group's standard setting. Each crystal was relaxed beforehand in r²SCAN+rVV10 in VASP. The learned potential PET-MAD ranked its faces and endings, and with D3 chose the arrangement, and but for magnetic metals and some other magnets set the film's thinning and inner displacements and each slab's far face, which DFT holds as they are. r²SCAN+rVV10 in our DFT code (PAW, 480 eV, dipole correction) relaxed up to 6 Å on each side of the interface, and the same atoms of each slab alone, for up to three pairs of endings. The values are those of the pair with the highest work of separation less the cost of its two cuts, which is the potential's less what the bare slabs gain in DFT.", "check_against_measurements": {"summary": "The works were compared with published values for 30 pairs. The 6 pairs of solid elements, whose values rest on estimated surface energies, were 0.27 J/m² off (root mean square), but the 24 of a metal on a carbide, nitride or boride, mostly measured as liquid drops and then raised by 28% (the median by which the solid metals' calculated surface energies exceed their liquids' measured surface tensions), were 1.3 J/m² too high on average, and their differences hardly beat predicting none (1.15 against 1.26 J/m²). The work functions of 41 faces, nearly all of elements, were 0.31 eV off, and 0.11 eV too low on average. Works between other compounds, and the distance, are unchecked. About a fifth of the library was added after this comparison: most of its magnets, ordered alloys and semimetals, every crystal of over 24 atoms, and those with Pr, Nd or a noble gas.", "properties": {"work of separation": {"bar": "missed, with an error in a change of 1.18 J/m², against a bar of 0.45 and 1.44 for predicting no change", "least_change_taken_as_resolved": "1.45 J/m²"}, "contact potential": {"bar": "missed, with an error in a change of 0.41 eV, against a bar of 0.30 and 0.82 for predicting no change", "least_change_taken_as_resolved": "0.45 eV"}}}, "warnings": ["Cr₂AlC is taken to have no magnetic order, and so has no spin here, whether or not r²SCAN would give it a moment.", "Nothing tests how far the two crystals would react in time, or whether this interface could be grown. Other faces, endings or oxygen contents can give very different values."], "substrate": {"formula": "Cr2AlC", "space_group": "P6_3/mmc", "lattice_lengths_A": [2.824, 2.824, 12.603], "face": "(0001)", "cells_in_the_ending": 1, "outer_planes_before_relaxing": "Cr, C at 1.1 Å, Cr at 2.1 Å", "on_the_relaxed_bare_face": "each element's outermost atom lies at a depth of 0.0 Å for Cr, 1.0 Å for C and 4.2 Å for Al", "bare_work_function_eV": 4.72}, "film": {"formula": "PdCu3", "space_group": "Pm-3m", "lattice_lengths_A": [3.665, 3.665, 3.665], "face": "(111)", "cells_in_the_ending": 1, "outer_planes_before_relaxing": "PdCu₃, PdCu₃ at 2.1 Å", "on_the_relaxed_bare_face": "each element's outermost atom lies at a depth of 0.0 Å for Pd and 0.1 Å for Cu", "note": "The lattice lengths are the unstrained crystal's, and the bare levels the strained film's.", "bare_work_function_eV": 4.96}, "fit": "4 cells of PdCu₃(111) on 13 of Cr₂AlC(0001), with [1-10] along [7-5-20], in 89.8 Å² and 200 atoms; the film is strained by −1.8% and −1.8% in the plane and +1.3% along its normal", "values": {"work_of_separation_J_per_m2": 4.14, "shortest_distance_across_A": 2.39, "contact_potential_eV": 0.24}, "standard_errors": {"work_of_separation_J_per_m2": 0.09, "contact_potential_eV": 0.11, "shortest_distance_across_A": 0.01}, "definitions": {"work_of_separation_J_per_m2": "The energy to part the interface into two relaxed slabs, with the film still strained.", "shortest_distance_across_A": "The shortest distance between an atom of the substrate and one of the film.", "contact_potential_eV": "The film's work function less the substrate's, on the bare faces that join.", "standard_errors": "Rough allowances for tied endings, a field in a slab, charge in r²SCAN's bands or a semimetal's gap on the k-mesh. They aren't statistical, and leave out the method's own error."}, "search": ["the learned potential PET-MAD, with D3's dispersion, relaxed 32 placings of 2 pairs of endings, and has a work of separation of 4.29 J/m² for this one", "Cr₂AlC ends, before relaxing and in one cell of its face, in Cr, C at 1.1 Å, Cr at 2.1 Å", "PdCu₃ ends, before relaxing and in one cell of its face, in PdCu₃, PdCu₃ at 2.1 Å"], "other_endings": ["in the same DFT with Cr₂AlC ending in Al, Cr at 2.1 Å, which ranks 0.15 J/m² behind: contact potential +0.46 eV and work of separation 3.96 J/m², with a bare work function of 4.50 eV for Cr₂AlC and Pd–Al nearest across (its joined cell's furthest atom, of Pd, moved 0.25 Å)", "another pair of endings ties with the first, in this ranking or in the potential's alone, so its values could have come first"], "bonding": "shortest distance across 2.39 Å (Cu–Cr, the film's atom first); contacts within 1.17 times their covalent radii and 0.7 Å of both atoms' shortest: Cu–Cr 30.1 per nm² at 2.39–3.05 Å, Pd–Cr 11.1 per nm² at 2.40–3.06 Å", "structure": {"cell_A": [[-2.824, 9.783, 0.0], [-7.061, -7.338, 0.0], [0.0, 0.0, 38.4]], "symbols": "Al Cr C Cr Al Cr C Cr Al Cr C Cr Al Cr C Cr Al Cr C Cr Al Cr C Cr Al Cr C Cr Al Cr C Cr Al Cr C Cr Al Cr C Cr Al Cr C Cr Al Cr C Cr Al Cr C Cr Al Cr C Cr Al Cr C Cr Al Cr C Cr Al Cr C Cr Al Cr C Cr Al Cr C Cr Al Cr C Cr Al Cr C Cr Al Cr C Cr Al Cr C Cr Al Cr C Cr Al Cr C Cr Al Cr C Cr Pd Cu Cu Cu Pd Cu Cu Cu Pd Cu Cu Cu Pd Cu Cu Cu Pd Cu Cu Cu Pd Cu Cu Cu Pd Cu Cu Cu Pd Cu Cu Cu Pd Cu Cu Cu Pd Cu Cu Cu Pd Cu Cu Cu Pd Cu Cu Cu Pd Cu Cu Cu Pd Cu Cu Cu Pd Cu Cu Cu Pd Cu Cu Cu Pd Cu Cu Cu Pd Cu Cu Cu Pd Cu Cu Cu Pd Cu Cu Cu Pd Cu Cu Cu Pd Cu Cu Cu Pd Cu Cu Cu Pd Cu Cu Cu", "substrate_atoms": 104, "positions_from_the_learned_potential_A": [[-5.65, -3.26, 7.47], [-4.24, -4.07, 9.65], [-5.65, -4.89, 10.71], [-5.65, -3.26, 11.79], [-4.24, -4.07, 13.89], [-5.64, -3.25, 16.03], [-5.6, -4.9, 17.09], [-4.14, -4.09, 18.13], [-7.07, -0.81, 7.47], [-5.65, -1.63, 9.65], [-7.06, -2.44, 10.71], [-7.06, -0.81, 11.79], [-5.65, -1.63, 13.9], [-7.06, -0.84, 16.02], [-7.06, -2.47, 17.14], [-5.67, -1.62, 18.19], [-8.48, 1.64, 7.47], [-7.06, 0.82, 9.65], [-8.47, 0.0, 10.71], [-8.47, 1.63, 11.79], [-7.07, 0.8, 13.89], [-8.48, 1.61, 15.98], [-8.49, -0.03, 17.07], [-7.13, 0.83, 18.11], [-4.24, -0.81, 7.47], [-2.82, -1.63, 9.65], [-4.24, -2.44, 10.71], [-4.24, -0.81, 11.79], [-2.84, -1.62, 13.89], [-4.25, -0.82, 16.02], [-4.24, -2.43, 17.15], [-2.77, -1.58, 18.12], [-5.65, 1.64, 7.47], [-4.24, 0.82, 9.65], [-5.65, 0.0, 10.71], [-5.65, 1.63, 11.79], [-4.24, 0.81, 13.89], [-5.67, 1.6, 15.98], [-5.67, -0.0, 17.12], [-4.26, 0.88, 18.11], [-7.07, 4.08, 7.47], [-5.65, 3.26, 9.65], [-7.06, 2.45, 10.71], [-7.06, 4.08, 11.79], [-5.65, 3.25, 13.88], [-7.06, 4.07, 15.98], [-7.05, 2.44, 17.05], [-5.63, 3.27, 18.09], [-2.83, 1.64, 7.47], [-1.41, 0.82, 9.65], [-2.82, 0.0, 10.71], [-2.82, 1.63, 11.79], [-1.41, 0.82, 13.88], [-2.81, 1.63, 15.97], [-2.84, 0.03, 17.07], [-1.4, 0.81, 18.1], [-4.24, 4.08, 7.47], [-2.82, 3.26, 9.65], [-4.24, 2.45, 10.71], [-4.24, 4.08, 11.79], [-2.82, 3.26, 13.88], [-4.23, 4.07, 15.95], [-4.24, 2.46, 17.01], [-2.84, 3.24, 18.11], [-5.65, 6.53, 7.47], [-4.24, 5.71, 9.65], [-5.65, 4.9, 10.71], [-5.65, 6.52, 11.79], [-4.25, 5.71, 13.88], [-5.67, 6.55, 15.99], [-5.63, 4.89, 17.02], [-4.22, 5.7, 18.09], [-7.07, -5.7, 7.47], [-8.47, 3.26, 9.65], [-7.06, -7.33, 10.71], [-7.06, -5.7, 11.79], [-8.47, 3.26, 13.88], [-7.04, -5.71, 15.98], [-9.88, 2.45, 17.05], [-8.46, 3.23, 18.11], [-1.42, 4.08, 7.47], [-7.06, -4.07, 9.65], [-1.41, 2.45, 10.71], [-1.41, 4.08, 11.79], [-7.05, -4.07, 13.89], [-1.38, 4.07, 15.99], [-1.41, 2.44, 17.06], [-7.03, -4.16, 18.11], [-2.83, 6.53, 7.47], [-8.47, -1.63, 9.65], [-2.82, 4.9, 10.71], [-2.82, 6.52, 11.79], [-8.47, -1.63, 13.89], [-2.83, 6.52, 15.97], [-2.84, 4.87, 17.03], [-8.54, -1.68, 18.12], [-1.42, -0.81, 7.47], [-2.82, 8.16, 9.65], [-4.24, 7.34, 10.71], [-1.41, -0.81, 11.79], [-2.83, 8.15, 13.88], [-1.42, -0.81, 15.98], [-4.24, 7.33, 17.05], [-2.84, 8.16, 18.09], [-2.4, 5.85, 30.93], [-2.77, -0.86, 30.88], [-4.88, 6.44, 30.88], [-3.08, 8.3, 30.88], [-4.52, 7.89, 28.78], [-8.41, -2.5, 28.78], [-9.11, -0.07, 28.79], [-3.8, 5.44, 28.78], [-5.22, 5.03, 26.67], [-3.46, 6.87, 26.66], [-2.75, 4.42, 26.66], [-3.11, -2.31, 26.66], [-2.42, 5.86, 24.55], [-2.73, -0.88, 24.55], [-4.88, 6.45, 24.54], [-3.11, 8.3, 24.53], [-4.52, 7.87, 22.38], [-8.43, -2.45, 22.47], [-9.1, -0.05, 22.39], [-3.84, 5.44, 22.4], [-5.28, 4.95, 20.26], [-3.4, 6.85, 20.22], [-1.3, -0.57, 20.2], [-3.18, -2.49, 20.31], [-0.99, 0.96, 30.93], [-4.18, 4.03, 30.88], [-3.46, 1.55, 30.88], [-1.67, 3.41, 30.88], [-3.1, 2.99, 28.78], [-9.82, 2.39, 28.78], [-7.7, -4.96, 28.79], [-2.39, 0.55, 28.78], [-3.81, 0.14, 26.67], [-2.05, 1.98, 26.66], [-1.34, -0.47, 26.66], [-4.52, 2.59, 26.66], [-0.98, 0.96, 24.54], [-4.16, 4.01, 24.53], [-3.44, 1.57, 24.54], [-1.69, 3.41, 24.54], [-3.1, 3.02, 22.39], [-9.83, 2.37, 22.39], [-7.71, -4.95, 22.41], [-2.36, 0.55, 22.4], [-3.71, -0.02, 20.31], [-2.07, 1.98, 20.24], [-2.78, 4.53, 20.25], [-4.44, 2.55, 20.21], [-5.93, 2.18, 30.93], [-6.3, -4.53, 30.88], [-8.41, 2.77, 30.88], [-6.62, 4.63, 30.88], [-8.05, 4.22, 28.78], [-4.88, 1.16, 28.78], [-5.58, 3.6, 28.79], [-7.33, 1.77, 28.78], [-8.75, 1.36, 26.67], [-6.99, 3.2, 26.66], [-6.28, 0.75, 26.66], [-6.64, -5.98, 26.66], [-5.92, 2.17, 24.54], [-6.28, -4.56, 24.56], [-8.4, 2.77, 24.55], [-6.64, 4.61, 24.54], [-8.07, 4.18, 22.42], [-4.81, 1.14, 22.42], [-5.58, 3.57, 22.4], [-7.33, 1.76, 22.42], [-8.7, 1.43, 20.25], [-7.0, 3.2, 20.23], [-5.03, -4.19, 20.35], [-6.78, -5.94, 20.24], [-4.52, -2.71, 30.93], [-7.71, 0.36, 30.88], [-6.99, -2.12, 30.88], [-5.2, -0.26, 30.88], [-6.63, -0.67, 28.78], [-6.29, 6.06, 28.78], [-4.17, -1.29, 28.79], [-5.92, -3.12, 28.78], [-7.34, -3.53, 26.67], [-5.58, -1.69, 26.66], [-4.87, -4.14, 26.66], [-8.05, -1.08, 26.66], [-4.52, -2.73, 24.57], [-7.71, 0.35, 24.56], [-7.0, -2.1, 24.58], [-5.21, -0.27, 24.58], [-6.62, -0.65, 22.5], [-6.31, 6.01, 22.44], [-4.13, -1.29, 22.52], [-5.98, -3.15, 22.52], [-7.44, -3.39, 20.34], [-5.5, -1.77, 20.55], [-6.12, 0.81, 20.32], [-7.88, -0.92, 20.3]], "relaxed_positions_A": [[-5.65, -3.26, 7.47], [-4.24, -4.07, 9.65], [-5.65, -4.89, 10.71], [-5.65, -3.26, 11.79], [-4.24, -4.07, 13.87], [-5.64, -3.24, 15.99], [-5.61, -4.89, 17.03], [-4.18, -4.07, 18.07], [-7.07, -0.81, 7.47], [-5.65, -1.63, 9.65], [-7.06, -2.44, 10.71], [-7.06, -0.81, 11.79], [-5.65, -1.63, 13.88], [-7.06, -0.83, 15.99], [-7.06, -2.45, 17.09], [-5.66, -1.61, 18.1], [-8.48, 1.64, 7.47], [-7.06, 0.82, 9.65], [-8.47, 0.0, 10.71], [-8.47, 1.63, 11.79], [-7.06, 0.8, 13.87], [-8.48, 1.62, 15.95], [-8.48, -0.02, 17.03], [-7.1, 0.85, 18.06], [-4.24, -0.81, 7.47], [-2.82, -1.63, 9.65], [-4.24, -2.44, 10.71], [-4.24, -0.81, 11.79], [-2.83, -1.62, 13.87], [-4.24, -0.81, 15.99], [-4.23, -2.43, 17.09], [-2.79, -1.59, 18.07], [-5.65, 1.64, 7.47], [-4.24, 0.82, 9.65], [-5.65, 0.0, 10.71], [-5.65, 1.63, 11.79], [-4.24, 0.81, 13.87], [-5.66, 1.62, 15.94], [-5.66, 0.01, 17.07], [-4.26, 0.88, 18.06], [-7.07, 4.08, 7.47], [-5.65, 3.26, 9.65], [-7.06, 2.45, 10.71], [-7.06, 4.08, 11.79], [-5.65, 3.26, 13.86], [-7.06, 4.08, 15.95], [-7.05, 2.45, 17.0], [-5.64, 3.26, 18.04], [-2.83, 1.64, 7.47], [-1.41, 0.82, 9.65], [-2.82, 0.0, 10.71], [-2.82, 1.63, 11.79], [-1.41, 0.82, 13.86], [-2.82, 1.63, 15.95], [-2.83, 0.03, 17.05], [-1.39, 0.82, 18.06], [-4.24, 4.08, 7.47], [-2.82, 3.26, 9.65], [-4.24, 2.45, 10.71], [-4.24, 4.08, 11.79], [-2.82, 3.26, 13.86], [-4.23, 4.08, 15.93], [-4.24, 2.46, 16.98], [-2.85, 3.26, 18.06], [-5.65, 6.53, 7.47], [-4.24, 5.71, 9.65], [-5.65, 4.9, 10.71], [-5.65, 6.52, 11.79], [-4.24, 5.71, 13.86], [-5.65, 6.55, 15.96], [-5.63, 4.9, 17.01], [-4.21, 5.71, 18.04], [-7.07, -5.7, 7.47], [-8.47, 3.26, 9.65], [-7.06, -7.33, 10.71], [-7.06, -5.7, 11.79], [-8.47, 3.26, 13.86], [-7.05, -5.71, 15.95], [-9.88, 2.45, 17.01], [-8.46, 3.25, 18.05], [-1.42, 4.08, 7.47], [-7.06, -4.07, 9.65], [-1.41, 2.45, 10.71], [-1.41, 4.08, 11.79], [-7.05, -4.07, 13.87], [-1.39, 4.07, 15.96], [-1.41, 2.45, 17.03], [-7.04, -4.13, 18.05], [-2.83, 6.53, 7.47], [-8.47, -1.63, 9.65], [-2.82, 4.9, 10.71], [-2.82, 6.52, 11.79], [-8.47, -1.63, 13.87], [-2.82, 6.53, 15.93], [-2.83, 4.88, 16.99], [-8.53, -1.66, 18.07], [-1.42, -0.81, 7.47], [-2.82, 8.16, 9.65], [-4.24, 7.34, 10.71], [-1.41, -0.81, 11.79], [-2.83, 8.16, 13.86], [-1.42, -0.8, 15.95], [-4.24, 7.34, 17.01], [-2.83, 8.15, 18.04], [-2.41, 5.81, 30.94], [-2.78, -0.9, 30.89], [-4.88, 6.4, 30.89], [-3.09, 8.26, 30.89], [-4.53, 7.85, 28.79], [-8.41, -2.54, 28.8], [-9.12, -0.11, 28.8], [-3.81, 5.4, 28.8], [-5.23, 4.99, 26.69], [-3.47, 6.83, 26.68], [-2.76, 4.38, 26.68], [-3.11, -2.34, 26.68], [-2.43, 5.83, 24.55], [-2.75, -0.9, 24.55], [-4.89, 6.44, 24.53], [-3.12, 8.27, 24.53], [-4.53, 7.87, 22.37], [-8.43, -2.47, 22.45], [-9.11, -0.05, 22.39], [-3.85, 5.44, 22.38], [-5.28, 4.96, 20.22], [-3.44, 6.86, 20.2], [-1.31, -0.55, 20.19], [-3.19, -2.47, 20.31], [-1.0, 0.92, 30.94], [-4.19, 3.99, 30.89], [-3.47, 1.51, 30.89], [-1.68, 3.37, 30.89], [-3.11, 2.96, 28.79], [-9.83, 2.35, 28.8], [-7.7, -5.0, 28.8], [-2.4, 0.51, 28.8], [-3.82, 0.1, 26.69], [-2.06, 1.94, 26.68], [-1.35, -0.51, 26.68], [-4.53, 2.55, 26.68], [-0.99, 0.93, 24.54], [-4.18, 3.99, 24.52], [-3.45, 1.55, 24.53], [-1.7, 3.38, 24.54], [-3.1, 3.01, 22.36], [-9.82, 2.36, 22.38], [-7.7, -4.95, 22.4], [-2.37, 0.55, 22.4], [-3.72, -0.0, 20.28], [-2.07, 1.98, 20.22], [-2.77, 4.54, 20.22], [-4.45, 2.54, 20.18], [-5.94, 2.14, 30.94], [-6.31, -4.57, 30.89], [-8.41, 2.73, 30.89], [-6.62, 4.59, 30.89], [-8.06, 4.18, 28.79], [-4.88, 1.13, 28.8], [-5.59, 3.56, 28.8], [-7.34, 1.74, 28.8], [-8.76, 1.32, 26.69], [-7.0, 3.16, 26.68], [-6.29, 0.71, 26.68], [-6.64, -6.01, 26.68], [-5.93, 2.14, 24.54], [-6.29, -4.59, 24.56], [-8.41, 2.75, 24.55], [-6.64, 4.59, 24.54], [-8.07, 4.16, 22.41], [-4.81, 1.14, 22.41], [-5.58, 3.56, 22.38], [-7.33, 1.75, 22.4], [-8.71, 1.4, 20.22], [-6.99, 3.16, 20.22], [-5.0, -4.21, 20.33], [-6.76, -5.96, 20.23], [-4.53, -2.75, 30.94], [-7.72, 0.32, 30.89], [-7.0, -2.16, 30.89], [-5.21, -0.3, 30.89], [-6.64, -0.71, 28.79], [-6.3, 6.02, 28.8], [-4.17, -1.33, 28.8], [-5.93, -3.16, 28.8], [-7.35, -3.57, 26.69], [-5.59, -1.73, 26.68], [-4.88, -4.18, 26.68], [-8.06, -1.12, 26.68], [-4.53, -2.75, 24.57], [-7.71, 0.32, 24.56], [-7.01, -2.13, 24.57], [-5.22, -0.29, 24.58], [-6.62, -0.67, 22.49], [-6.3, 6.0, 22.43], [-4.14, -1.3, 22.5], [-5.97, -3.16, 22.49], [-7.42, -3.41, 20.31], [-5.52, -1.77, 20.48], [-6.14, 0.77, 20.31], [-7.93, -0.96, 20.31]], "largest_force_eV_per_A": 0.039}, "run_times": ["structure search with the learned potential PET-MAD and D3 (200 atoms): 301 s on 16 vCPUs (AMD EPYC).", "r²SCAN+rVV10 relaxation of a slab in our DFT code, 5 runs (96 to 200 atoms): 64 to 705 s each on 16 vCPUs (AMD EPYC, Intel Xeon).", "r²SCAN+rVV10 single point of a slab in our DFT code, 5 runs (96 to 200 atoms): 40 to 724 s each on 16 vCPUs (AMD EPYC)."]}